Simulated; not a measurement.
{"material": "amorphous Mg₀.₆Hf₀.₄O₁.₄ on 4H-SiC", "family": "amorphous insulators on GaN and silicon carbide", "design": {"channel": "4H-SiC", "host": "Mg", "guest": "Hf", "share": 0.4, "nitrogen": 0}, "what": "band alignment of amorphous Mg₀.₆Hf₀.₄O₁.₄ on 4H-SiC(0001)", "method": "The line-up is the mean of 10 stacks in r²SCAN, and the insulator's edges are the median of 6 vibrating cells in dielectric-dependent PBE0. All were quenched with the learned potential PET-MAD. The channel's edges are HSE06's, with spin–orbit coupling. The code is our DFT code, but for the channel's lattice and spin–orbit shift and the permittivity, which are VASP's. The interfaces are abrupt, with no interlayer. A stack has a gap if r²SCAN gives it over 0.3 eV at its one k-point. The others are averaged in, and the barriers are unsound if they are the majority. The optical permittivity is from r²SCAN in VASP.", "check_against_measurements": {"summary": "Barriers for holes were compared with 18 photoemission values from three groups, mostly of simple oxides on GaN. A change of insulator within one group's values was 0.63 eV off, against 1.03 eV for predicting no change, but among the metal oxides alone it was hardly better than predicting no change. Barriers for electrons failed the same check (1.6 eV off, no better than no change), and oxynitrides, the interface's own dipole and the other properties are unchecked.", "properties": {"barrier for holes": {"bar": "missed, with an error in a change of 0.63 eV, where 0.5 was allowed and predicting no change gives 1.03", "least_change_taken_as_resolved": "0.65 eV"}}, "failed": {"barrier for electrons": "an error in a change of 1.63 eV, against a bar of 0.50 and 1.60 for predicting no change"}}, "caveats": ["The hybrid's gaps of these glasses can miss those of real films by about 2 eV either way. Silica's is 9.9 eV against a measured 8.9 (Afanas'ev and Stesmans, 2000), and MgO's barriers on GaN are 2.3 eV for holes and 0.1 for electrons, against a measured 1.2 and 2.8 (Supardan and colleagues, 2019)."], "why_null": "On GaN, this method put the conduction edge about 3 eV too low for MgO, and 1.5 eV too high for an oxide of Al and Ti, so it gives no barrier for electrons for insulators like those.", "caution": "Some of these results are doubtful; see the notes after them.", "percent_of_stacks_with_a_gap": 100.0, "channel_gap_ev": 3.137, "values": {"electron_barrier_ev": null, "hole_barrier_ev": 2.616, "insulator_gap_ev": 6.213, "density_g_cm3": 6.13, "optical_permittivity": 3.437}, "standard_errors_of_sampling": {"electron_barrier_ev": null, "hole_barrier_ev": 0.104, "insulator_gap_ev": 0.055, "density_g_cm3": 0.025, "optical_permittivity": 0.021}, "definitions": "The barrier for holes is the channel's valence edge less the insulator's, and that for electrons is the insulator's conduction edge less the channel's. By our own rule, the glass's valence edge passes over one filled level for every 20 anions, which in oxides usually puts it 0.2 to 0.7 eV under the highest, and with nitrogen can put it further. Its conduction edge passes over up to as many empty levels that are spread over fewer than ten atoms.", "notes_on_the_results": {"known_limit": "Against 12 measured cases on GaN and SiC, ten of this method's conduction edges were within about 0.8 eV, as often high as low. MgO's was about 3 eV too low, and that of an oxide of Al and Ti 1.5 eV too high. So a change in the barrier for electrons between insulators was no better than predicting none. "}, "run_times": ["r²SCAN and HSE06 on the channel's crystal in our DFT code (8 atoms): 8 s on 16 vCPUs (Intel Xeon).", "melt, quench and vibrations of the glass with PET-MAD, 6 runs (113 atoms): 3,678 to 3,972 s each on 4 vCPUs (AMD EPYC).", "r²SCAN relaxation of the glass in our DFT code, 6 runs (113 atoms): 161 to 482 s each on 16 vCPUs (AMD EPYC, Intel Xeon).", "levels of the glass in our DFT code, once with HSE06 and twice with dielectric-dependent PBE0, 6 runs (113 atoms): 420 to 601 s each on 16 vCPUs (AMD EPYC).", "melt and quench of the insulator on the channel with PET-MAD, 10 runs (288 atoms): 984 to 3,039 s each on 16 vCPUs (AMD EPYC).", "r²SCAN relaxation of the stack in our DFT code, 10 runs (384 atoms): 205 to 358 s each on 16 vCPUs (AMD EPYC, Intel Xeon)."]}